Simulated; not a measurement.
{"formula": "Tl4BiBr7", "space_group": "C2/m", "property": "relaxed structure and formation energy", "method": {"name": "r²SCAN+rVV10", "program": "dft", "known_error": "On layered crystals in our tests, it missed measured formation enthalpies by 0.08 eV per atom and volumes by 1.9% on average. Its competing phases and elements may have used any of our builds. Put on one zero, their energies agreed within 0.13 meV per atom in nine of ten, but about one magnetic run in fifty ended in another state."}, "notes": ["A learned potential took the relaxation's first steps, and DFT finished it. No distortion of lower symmetry was looked for, except any that an order of spins or orbitals brings, so the crystal may be unstable against one.", "The values with spin–orbit coupling rest on a further run, with no atom moved. All the others leave it out. In our tests on four compounds of Pb, formation energies lay 0.12 eV per atom below measured enthalpies on average without the coupling, and 0.03 below with it.", "The hull is built from a list of measured and predicted phases of these elements, in the same method. Most of those were relaxed by a learned potential and then loosely by DFT, which in a few left the potential's cell as it was.", "Without spin–orbit coupling, which lowers free atoms of Tl, Pb, Bi and Po, the cohesive energy is too high.", "A label such as Tl1 counts that element's sites, in the structure's order.", "The formation energy is relative to hcp Tl, rhombohedral Bi and solid Br₂.", "Our list of phases has no other structure of this formula, so none was compared.", "Without spin–orbit coupling, the gap in r²SCAN+rVV10 of a compound of Pb, Bi or Po can be far wider than the real one, as it is in PbTe and Bi₂Te₃.", "With spin–orbit coupling a gap in r²SCAN+rVV10 is usually too narrow, so it needn't be nearer the real one than the gap without."], "values": {"formation_energy_eV_per_atom": -0.87, "energy_above_hull_meV_per_atom": 65, "cohesive_energy_eV_per_atom": 2.73, "band_gap_eV": 1.5, "gap_is_direct": false, "least_direct_gap_eV": 1.6, "density_g_per_cm3": 6.38, "volume_Å3_per_atom": 34.41, "magnetic_order": "none", "formation_energy_with_spin_orbit_eV_per_atom": -0.784, "band_gap_with_spin_orbit_eV": 1.1, "least_direct_gap_with_spin_orbit_eV": 1.21, "dimensions_of_bonding": 2, "is_polar": false, "nearest_neighbours_Å": {"Bi–Br": 2.79, "Tl–Br": 2.93}, "neighbours": {"Tl1": "9 Br (3 at 3.18 to 3.20 and 6 at 3.80 to 4.00 Å) [1 more Br at 4.45 Å]", "Tl2": "6 Br (1 at 2.93 and 5 at 3.38 to 3.51 Å) and 1 Tl at 3.40 Å", "Bi": "6 Br (2 at 2.79, 2 at 2.83 and 2 at 2.86 Å) [BiBr₆ octahedron]", "Br1": "2 Bi at 2.79 Å (180° apart) and 2 Tl at 3.51 Å", "Br2": "1 Bi at 2.83 Å and 2 Tl at 3.45 Å", "Br3": "1 Bi at 2.86 Å and 5 Tl (2 at 3.38, 2 at 3.80 and 1 at 3.89 Å)", "Br4": "4 Tl (1 at 2.93, 1 at 3.18 and 2 at 3.20 Å)"}, "lowest_mixture_of_other_formulas": [{"formula": "Tl2BiBr5", "space_group": "Pnma", "share_of_atoms": 0.667, "formation_energy_eV_per_atom": -0.925, "structure_is_by_analogy": true}, {"formula": "TlBr", "space_group": "Pm-3m", "share_of_atoms": 0.333, "formation_energy_eV_per_atom": -0.954, "structure_is_from": "the Materials Project"}], "energy_above_that_mixture_meV_per_atom": 65}, "structure": {"cell": {"a": 20.221, "b": 5.59, "c": 7.539, "beta": 104.26}, "sites": [["Tl", "4i", 0.3031, 0, 0.7745], ["Tl", "4i", 0.4195, 0, 0.3628], ["Bi", "2a", 0, 0, 0], ["Br", "2b", 0, 0.5, 0], ["Br", "4i", 0.078, 0, 0.3682], ["Br", "4i", 0.126, 0, 0.8913], ["Br", "4i", 0.2728, 0, 0.34]], "relaxed_in": "r²SCAN+rVV10", "before_relaxation": {"source": "a calculated one from the Alexandria database", "space_group": "C2/m", "cell": {"a": 22.273, "b": 5.625, "c": 7.924, "beta": 107.51}, "sites": [["Tl", "4i", 0.3051, 0, 0.7463], ["Tl", "4i", 0.4152, 0, 0.3623], ["Bi", "2a", 0, 0, 0], ["Br", "2b", 0, 0.5, 0], ["Br", "4i", 0.078, 0, 0.3625], ["Br", "4i", 0.1133, 0, 0.895], ["Br", "4i", 0.2762, 0, 0.3295]]}}, "notes_on_the_results": {"notes": ["Through its 9 Br, Tl1 shares faces with 4 Tl and 2 Bi, edges with 6 Tl, and corners with 6 Tl and 1 Bi. Through its 6 Br, Tl2 shares faces with 2 Tl, edges with 4 Tl and 2 Bi, and corners with 6 Tl (Tl–Br–Tl 106 to 180°) and 2 Bi. Through its 6 Br, Bi shares faces with 4 Tl, edges with 4 Tl, and corners with 6 Tl and 2 Bi (Bi–Br–Bi 180°).", "The strongest bonds, judged by their lengths, form layers and chains, and the shortest contact between those is Tl–Br at 3.38 Å.", "No moments survive from a start with parallel spins.", "The band gap is indirect, from a point near k = (0, 0.44, 0) to the zone-boundary point k = (0.5, 0.5, −0.5). The least direct gap lies at a point near k = (0, 0.5, 0). Here k is in the reciprocal axes of the conventional cell."]}, "run_times": {"relaxation_and_ground_state": ["The learned potential PET-MAD, first guess at the structure, which DFT may not use (12 atoms): 11 s on 4 vCPUs (AMD EPYC).", "r²SCAN+rVV10 single point, 2 runs (12 atoms): 11 s (15 k-points) and 25 s (24 k-points, spin-polarised) on 4 vCPUs (Intel Xeon).", "r²SCAN+rVV10 relaxation, 2 runs (12 atoms): 6 s (24 k-points, 8 steps) and 15 s (120 k-points, 2 steps) on 16 vCPUs.", "r²SCAN+rVV10 single point with band energies, 2 runs (12 atoms, 24 k-points): 8 s (bands at 36 k-points) and 12 s (bands at 64 k-points) on 16 vCPUs (Intel Xeon).", "r²SCAN+rVV10 single point with band energies (12 atoms, 24 k-points, bands at 17 k-points): 18 s on 4 vCPUs (Intel Xeon).", "r²SCAN+rVV10+SOC single point with band energies, 2 runs (12 atoms, 15 k-points): 14 s (with a search for the band edges over many further k-points) and 18 s (bands at 11 k-points) on 16 vCPUs (Intel Xeon).", "Together these used 24 vCPU-minutes."]}}